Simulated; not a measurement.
{"formula": "Sc2FeAgC", "space_group": "P4/mmm", "property": "magnetocrystalline anisotropy and orbital moments", "method": {"name": "r²SCAN with spin–orbit coupling, in the projected form, by second variation, summed by tetrahedra", "program": "dft", "known_error": "On 20 ferromagnetic metals in our tests, given their measured structures and orders, it had the measured easy direction for 16 and the anisotropy constant within a factor of two for 10, but another order can reverse its sign. r²SCAN has no unique form for spins that can tilt. On 60 random magnets with small cells, in the DFT code but with smearing, older PAW data and coarser k-meshes, the spin–orbit part in its multicollinear form, which we trust less, differed from the projected form's by a median of 21%, and had the other sign for 6. In the projected form, second variation came within 10% of self-consistent runs for 56 of the 58 of those that had both."}, "notes": ["In the calculated order, spins are opposed in all of the Fe–Fe pairs at 3.71 Å and in none at 4.61 Å. The real crystal's pattern can be another.", "The anisotropy is for 0 K, and includes the dipolar energy. We haven't tested the orbital moments against measurements.", "The remaining notes are on the crystal's structure and ground state.", "r²SCAN puts the magnetic metals Cr, Fe and Co too low in energy beside many of their compounds, so one that has been made can seem unstable, most of all where that element is among its competing phases.", "r²SCAN can give a metal moments that are too large, or that the real one lacks, and can choose the wrong order."], "values": {"anisotropy_constant_MJ_per_m3": -0.3, "anisotropy_energy_meV_per_magnetic_atom": -0.15, "easy_plane_at_right_angles_to": "c", "direction_is_clear_of_the_k_point_error": true, "orbital_moments_μB": {"spins along c": {"Fe": 0.05, "Ag": -0.004}, "spins along a": {"Fe": 0.024, "Ag": -0.002}}}, "structure": {"cell": {"a": 4.606, "c": 3.708}, "sites": [["Sc", "2e", 0, 0.5, 0.5], ["Fe", "1a", 0, 0, 0], ["Ag", "1c", 0.5, 0.5, 0], ["C", "1b", 0, 0, 0.5]], "relaxed_in": "r²SCAN", "starting_structure": "a calculated one from the Alexandria database"}, "ground_state": {"method": "r²SCAN", "program": "dft", "energy_above_hull_meV_per_atom": 29, "magnetic_order": "antiferromagnetic"}, "notes_on_the_results": {"notes": ["Spin–orbit coupling is added to the collinear state by second variation. In r²SCAN the spin moments within atomic spheres are Fe ±1.97 μB.", "The spins lie in the plane at right angles to c. Along c they cost 0.147 meV per magnetic atom more, so K = −0.299 MJ/m³, to within about 0.025 from the k-points and how they are summed.", "In meV per magnetic atom, the energy along a less that along c is made of −0.141 from spin–orbit coupling in second variation with smearing, +0.009 from removing the smearing and −0.015 from the dipolar fields between the atoms (without a sample's shape). Half the change in each element's spin–orbit energy is Sc −0.002, Fe −0.013, Ag −0.119, C −0.002. That splits what two elements cause together equally between them, and would add up to the first part if second order were exact.", "Orbital moments are means over a site's atoms, projected on orthogonalised (Löwdin) atomic orbitals, in second variation, and positive where parallel to the atom's spin.", "The dipolar part is summed over the spin density of the run without spin–orbit coupling. It leaves out each atom's field on itself, taking an atom to be all the points that lie nearest to it. With touching spheres as the atoms, it would be −0.024 meV per magnetic atom, in place of −0.015.", "In its projected form, r²SCAN sees the spin density only along the direction that is being tested, so a tilt of the spins away from that direction has no exchange field.", "The finest k-mesh has 2,048 points. The directions' energies are summed on it by tetrahedra, which have no smearing but converge more slowly with the k-mesh. The density, the spin and orbital moments and the elements' shares have a Gaussian smearing of 0.1 eV. The PAW data and the cutoff, of 561 eV, are the defaults of the DFT code."]}, "run_times": {"this_property": ["r²SCAN single point (10 atoms, 256 k-points, spin-polarised): 17 s on 4 vCPUs (Intel Xeon).", "NumPy and SciPy, dipolar sum over the spin density: 4 s on 4 vCPUs (Intel Xeon).", "r²SCAN single point with force-theorem magnetic anisotropy, continued from the converged state (10 atoms, 256 k-points, 2,048-point k-mesh for the non-self-consistent bands, spin-polarised): 2.2 min on 4 vCPUs (Intel Xeon).", "Together these used 10 vCPU-minutes."]}}